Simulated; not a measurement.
{"formula": "C12H22F3OP", "space_group": "Cc", "property": "band gap", "method": {"name": "HSE06, without phonons or spin–orbit coupling, but for the values that name the coupling", "program": "dft", "known_error": "In our tests on crystals of molecules or rare-gas atoms, HSE06's gap was 2 to 4.6 eV narrower than our G₀W₀'s and 3.8 narrower than one measured band gap, though 0.3 above one edge of absorption."}, "notes": ["HSE06's band edges were sought on its k-mesh, at points where the ground state's bands lie at or near their edges, and where its own levels pointed to a narrower gap. So a place that symmetry doesn't fix is usually taken from those bands, and is only rough.", "Coordinates of k are in the reciprocal axes of the conventional cell."], "structure": {"cell": {"a": 8.295, "b": 19.779, "c": 8.288, "beta": 101.03}, "sites": [["C", "4a", 0, 0.0392, 0], ["C", "4a", 0.015, 0.1105, 0.0726], ["C", "4a", 0.0239, 0.106, 0.2591], ["C", "4a", 0.0919, 0.4194, 0.9117], ["C", "4a", 0.1012, 0.1765, 0.7136], ["C", "4a", 0.2027, 0.2357, 0.1142], ["C", "4a", 0.2517, 0.1514, 0.8355], ["C", "4a", 0.304, 0.0817, 0.7826], ["C", "4a", 0.3635, 0.3478, 0.4967], ["C", "4a", 0.379, 0.1076, 0.1668], ["C", "4a", 0.3935, 0.2011, 0.8329], ["C", "4a", 0.4432, 0.1235, 0.3293], ["H", "4a", 0.0025, 0.1392, 0.6921], ["H", "4a", 0.0285, 0.1558, 0.3163], ["H", "4a", 0.0539, 0.2238, 0.7546], ["H", "4a", 0.1104, 0.0092, 0.0424], ["H", "4a", 0.1026, 0.2629, 0.0361], ["H", "4a", 0.131, 0.0774, 0.3197], ["H", "4a", 0.1394, 0.1859, 0.5963], ["H", "4a", 0.1865, 0.2359, 0.2414], ["H", "4a", 0.217, 0.0418, 0.7961], ["H", "4a", 0.2568, 0.3708, 0.5352], ["H", "4a", 0.3184, 0.2606, 0.1094], ["H", "4a", 0.3129, 0.0852, 0.6531], ["H", "4a", 0.3404, 0.3482, 0.3628], ["H", "4a", 0.355, 0.2534, 0.8449], ["H", "4a", 0.4249, 0.0672, 0.8503], ["H", "4a", 0.371, 0.2952, 0.5378], ["H", "4a", 0.4324, 0.0665, 0.1091], ["H", "4a", 0.3968, 0.4864, 0.5386], ["H", "4a", 0.4134, 0.4195, 0.7807], ["H", "4a", 0.4304, 0.1954, 0.714], ["H", "4a", 0.4747, 0.4599, 0.3659], ["H", "4a", 0.4994, 0.1904, 0.9301], ["P", "4a", 0.2133, 0.1498, 0.0484], ["O", "4a", 0.3998, 0.1671, 0.422], ["F", "4a", 0.0566, 0.4548, 0.0398], ["F", "4a", 0.1457, 0.4646, 0.8124], ["F", "4a", 0.2217, 0.3796, 0.9736]], "relaxed_in": "r²SCAN+rVV10", "starting_structure": "a measured one from the Crystallography Open Database"}, "values": {"band_gap_eV": 5.11, "gap_type": "indirect, but nearly direct", "valence_top_at": "near k = (0.38, 1, −0.09)", "conduction_bottom_at": "zone-boundary point k = (0, 1, 0)", "least_direct_gap_eV": 5.12, "least_direct_gap_at": "near k = (0.26, 1, −0.14)", "band_gap_with_spin_orbit_eV": 5.11}, "ground_state": {"method": "r²SCAN+rVV10", "program": "dft", "energy_above_hull_meV_per_atom": 152, "band_gap_eV": 4.23, "magnetic_order": "none"}, "notes_on_the_results": {"notes": ["At their nearest, the two edges' k-points lie 0.29 Å⁻¹ apart.", "Spin–orbit coupling doesn't change the gap in r²SCAN on this structure, and so is taken not to change HSE06's.", "The remaining notes are on the crystal's structure and ground state.", "Its volume ends 6% smaller than in the measured structure from which it began. The calculation leaves out thermal and zero-point expansion."]}, "run_times": {"this_property": ["HSE06 single point with band energies (78 atoms, 12 k-points, bands at 5 k-points): 1.7 min on 32 vCPUs (Intel Xeon).", "r²SCAN single point, 2 runs (78 atoms): 18 s (20 k-points) and 54 s (60 k-points) on 16 vCPUs (Intel Xeon).", "r²SCAN single point with band energies, 3 runs (78 atoms, 20 k-points): from 23 s (bands at 10 k-points) to 67 s (bands at 61 k-points) on 16 vCPUs (Intel Xeon), summing to 2.3 min.", "r²SCAN+SOC single point with band energies (78 atoms, 20 k-points, with a search for the band edges over many further k-points): 3.4 min on 16 vCPUs (Intel Xeon).", "Together these used 2.7 vCPU-hours.", "Of these, the runs added for a study of the band edges with spin–orbit coupling (methods run: r²SCAN, r²SCAN+SOC) used 1.8 vCPU-hours.", "A calculation may also rest on runs that weren't added for it."]}}